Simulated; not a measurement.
{"formula": "PdAu6Zn", "space_group": "I4/mmm", "property": "electric field gradients and quadrupole couplings", "method": {"name": "r²SCAN", "program": "our DFT code", "known_error": "These runs use's own PAW data, which differ from the ground state's."}, "notes": ["The gradients are for atoms at rest. Vzz is the tensor's principal value of largest size. A coupling is the size of eQVzz/h, for the isotope's tabulated quadrupole moment Q (Stone, IAEA, INDC(NDS)-0833, 2021). A site's number counts its element's sites in the structure's order.", "Spin–orbit coupling is left out, which can move the gradients at and beside Au. In our tests it moved some heavy elements' by next to nothing, and Bi's in Bi₂Se₃ by over half."], "caution": "Some of these results are doubtful; see the notes after them.", "values": {"sites": {"Pd": {"Vzz_1e21_V_per_m2": -5.61, "asymmetry": 0.0, "isotope": "105Pd", "quadrupole_coupling_size_MHz": 89.5, "highest_NQR_line_MHz": 26.9}, "Au1": {"Vzz_1e21_V_per_m2": 2.09, "asymmetry": 0.0, "Vzz_axis": "along c", "isotope": "197Au", "quadrupole_coupling_size_MHz": 27.6, "highest_NQR_line_MHz": 13.8}, "Au2": {"Vzz_1e21_V_per_m2": -7.97, "asymmetry": 0.44, "Vzz_axis": "at right angles to c", "isotope": "197Au", "quadrupole_coupling_size_MHz": 105, "highest_NQR_line_MHz": 54.4}, "Zn": {"Vzz_1e21_V_per_m2": 0.19, "asymmetry": 0.0, "isotope": "67Zn", "quadrupole_coupling_size_MHz": 0.551, "highest_NQR_line_MHz": 0.165}}}, "structure": {"cell": {"a": 4.01, "c": 16.669}, "sites": [["Pd", "2a", 0, 0, 0], ["Au", "4e", 0, 0, 0.2463], ["Au", "8g", 0, 0.5, 0.1185], ["Zn", "2b", 0, 0, 0.5]], "relaxed_in": "r²SCAN", "starting_structure": "a calculated one from the Alexandria database"}, "ground_state": {"method": "r²SCAN", "program": "our DFT code", "energy_above_hull_meV_per_atom": 24, "magnetic_order": "none"}, "notes_on_the_results": {"notes": ["By Löwdin's projections in our DFT code, Au1's d orbitals hold 9.78 electrons, and dxy + dx²−y² − (dxz + dyz)/2 − dz² is −0.01, with z along the axis of Vzz; Au2's d orbitals hold 9.77 electrons, and dxy + dx²−y² − (dxz + dyz)/2 − dz² is +0.01, with z along the axis of Vzz. These counts move charge from anions to cations, so they compare only between sites with like neighbours, and to about 0.03 electron. A positive imbalance makes Vzz more positive, but uneven p orbitals, which aren't counted, often outweigh it.", "The gradient at Pd is what is left of large parts that cancel. In our repeats of gradients over 0.3 × 10²¹ V/m² that passed our other checks, our DFT code's and VASP's sizes differed by over a quarter at 3 of 36 sites of Pd.", "The gradient at Au1 and Au2 is less sure than the known error says. Those of linear gold(I) were 11 to 38% too small, and those of square-planar gold(III) up to 1.9 mm/s off, most of all where the measured one is near zero.", "At Pd and Zn, a coarser mesh of k-points may change the gradient by up to a quarter, or by 0.04 × 10²¹ V/m² where it is small."]}, "run_times": {"this_property": ["Our DFT code, r²SCAN single point with electric field gradients (8 atoms, 3,087 k-points): 2.0 min on 4 vCPUs (Intel Xeon).", "Our DFT code, r²SCAN single point with electric field gradients on a coarser k-mesh as a check (8 atoms, 1,600 k-points): 32 s on 4 vCPUs (Intel Xeon).", "Our DFT code, r²SCAN single point (8 atoms, 675 k-points): 27 s on 4 vCPUs (AMD EPYC).", "Together these used 12 vCPU-minutes."]}}